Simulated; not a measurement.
{"formula": "TiTaWRh", "space_group": "P4mm", "property": "optical response and colour of a metal", "method": {"name": "r²SCAN", "program": "dft", "known_error": "In our tests on 21 metals, its reflectance near 633 nm missed the measured one by 4 percentage points in the median, but by 19 to 28 in copper, TiN and AuAl₂, and in an earlier test by 38 in VN."}, "notes": ["The spectrum is that of independent particles, without local fields or spin–orbit coupling. The free electrons' damping isn't calculated, but taken as 0.1 eV. The transitions between bands are smeared by 0.1 eV, and their lifetimes, which would smooth peaks and dips, are left out.", "A reflectance is a flat surface's at normal incidence, and the colour is that of its mirror reflection in daylight. They and ε are means over polarisations. The film is free-standing and has that mean ε, and the sunlight is AM1.5G. The sphere is far smaller than the wavelength, and a value for a range is a mean over photon energy.", "The lowest plasmon is taken as the first energy at which ε₁ rises through zero with an ε₂ under 2, or under 5 if that zero is sharp. The strongest peak of energy loss can lie far higher. Over 8 eV ε₁ often grazes zero, so the plasmon can be many eV wide, and another zero could have counted. Its energy hasn't been tested against measurement."], "values": {"unscreened_plasma_energy_of_free_electrons_eV": 3.58, "least_unscreened_plasma_energy_over_polarisations_eV": 2.46, "polarisation_of_plasmon_and_onset": "across c", "lowest_plasmon_eV": 13.43, "interband_onset_eV": null, "reflectance_percent": {"450 nm": 57, "550 nm": 62, "633 nm": 67, "650 nm": 67}, "permittivity_at_633_nm": {"ε1": -8.9, "ε2": 36}, "interband_ε2": {"0.5 eV": 73, "0.75 eV": 63, "1 eV": 53, "1.25 eV": 47, "1.5 eV": 42, "2 eV": 33, "3 eV": 15, "5 eV": 15}, "plasmonic_quality_−ε1/ε2_at_633_nm": 0.25, "colour_CIELAB": {"L*": 83, "a*": 1, "b*": 5, "C*": 6}, "sunlight_absorbed_by_an_opaque_piece_percent": 37, "daylight_through_a_10_nm_film_percent": 15, "width_of_hyperbolic_range_eV": 0.0, "absorption_of_a_small_sphere_in_water_um2_per_um3": {"400 to 700 nm": 12, "700 to 1350 nm": 3.0}, "mean_interband_ε2_from_800_to_2500_nm": 54}, "structure": {"cell": {"a": 3.171, "c": 6.301}, "sites": [["Ti", "1a", 0, 0, 0], ["Ta", "1a", 0, 0, 0.4931], ["W", "1b", 0.5, 0.5, 0.2443], ["Rh", "1b", 0.5, 0.5, 0.7496]], "relaxed_in": "r²SCAN", "starting_structure": "a calculated one from the Alexandria database"}, "ground_state": {"method": "r²SCAN", "program": "dft", "energy_above_hull_meV_per_atom": 56, "magnetic_order": "none"}, "notes_on_the_results": {"notes": ["The free electrons' plasma energy is 3.58 eV (4.0 across c and 2.5 along c). The plasmon is given for light polarised across c, where the crystal conducts best. That polarisation's ε₁ first rises through zero at 0.69 eV, but with an ε₂ of 67 that is too damped to count as a plasmon. The lowest zero that is sharp, or has little loss, is the plasmon at 13.43 eV.", "Up to 8 eV, the mean ε₂ of the transitions between bands has a local peak of 19 at 4.4 eV. For light polarised across c, the ε₂ of the transitions between bands is already over 1 at 0.3 eV, the lowest energy that is looked at, so no onset is given. A clear window, in which it stays under 1 just above the plasmon, is looked for only where the plasmon lies under 5 eV.", "The absorption of a small sphere of it in water has no strong, clear peak between 0.5 and 5 eV, but rises to 37 μm² per μm³ by 5 eV. The sphere's plasmon needs ε₁ near −3.5 and a small ε₂.", "From 1.36 eV to 1.89 eV, ε₁ is negative for one polarisation and positive for another, and that is the widest of several such stretches. But to count as hyperbolic it has to be larger in size than ε₂ in both, and no such range is 0.05 eV wide. Within that stretch it comes nearest at 1.82 eV, where ε is −5.9 + 41i across c and 8.3 + 50i along c."]}, "run_times": {"this_property": ["r²SCAN single point with independent-particle optics (4 atoms, 968 k-points, 484-point k-mesh for the optics, 70 bands, k·p interpolation between the k-points): 45 s on 4 vCPUs (AMD EPYC)."]}}